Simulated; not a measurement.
{"formula": "Pb2SnS2Cl2", "space_group": "C2/m", "property": "relaxed structure and formation energy", "method": {"name": "r²SCAN+rVV10", "program": "dft", "known_error": "On layered crystals in our tests, it missed measured formation enthalpies by 0.08 eV per atom and volumes by 1.9% on average. Its competing phases and elements may have used any of our builds. Put on one zero, their energies agreed within 0.13 meV per atom in nine of ten, but about one magnetic run in fifty ended in another state."}, "notes": ["A learned potential took the relaxation's first steps, and DFT finished it. No distortion of lower symmetry was looked for, except any that an order of spins or orbitals brings, so the crystal may be unstable against one.", "The values with spin–orbit coupling rest on a further run, with no atom moved. All the others leave it out. In our tests on four compounds of Pb, formation energies lay 0.12 eV per atom below measured enthalpies on average without the coupling, and 0.03 below with it.", "The hull is built from a list of measured and predicted phases of these elements, in the same method. Most of those were relaxed by a learned potential and then loosely by DFT, which in a few left the potential's cell as it was.", "Without spin–orbit coupling, which lowers free atoms of Tl, Pb, Bi and Po, the cohesive energy is too high.", "Our list of phases has no other structure of this formula, so none was compared.", "Without spin–orbit coupling, the gap in r²SCAN+rVV10 of a compound of Pb, Bi or Po can be far wider than the real one, as it is in PbTe and Bi₂Te₃.", "With spin–orbit coupling a gap in r²SCAN+rVV10 is usually too narrow, so it needn't be nearer the real one than the gap without."], "values": {"formation_energy_eV_per_atom": -0.854, "energy_above_hull_meV_per_atom": 116, "cohesive_energy_eV_per_atom": 3.49, "band_gap_eV": 1.39, "gap_is_direct": false, "least_direct_gap_eV": 1.43, "density_g_per_cm3": 5.46, "volume_Å3_per_atom": 29.04, "magnetic_order": "none", "formation_energy_with_spin_orbit_eV_per_atom": -0.789, "band_gap_with_spin_orbit_eV": 1.17, "least_direct_gap_with_spin_orbit_eV": 1.28, "dimensions_of_bonding": 2, "is_polar": false, "nearest_neighbours_Å": {"Pb–S": 2.74, "Sn–S": 2.83, "Sn–Cl": 2.86}, "neighbours": {"Pb": "3 S (2 at 2.74 and 1 at 2.79 Å) [PbS₃ trigonal pyramid]", "Sn": "2 S at 2.83 Å and 4 Cl at 2.86 Å [SnS₂Cl₄ octahedron, angles 86 to 94°]", "S": "3 Pb (2 at 2.74 and 1 at 2.79 Å) and 1 Sn at 2.83 Å", "Cl": "2 Sn at 2.86 Å (91° apart)"}, "shortest_distances_of_other_pairs_Å": {"Pb–Sn": 3.98, "Pb–Pb": 3.99}, "lowest_mixture_of_other_formulas": [{"formula": "PbSnS2", "space_group": "Pmc2_1", "share_of_atoms": 0.571, "formation_energy_eV_per_atom": -0.598, "structure_is_from": "the Materials Project"}, {"formula": "PbCl2", "space_group": "Pnma", "share_of_atoms": 0.429, "formation_energy_eV_per_atom": -1.464, "structure_is_from": "the Materials Project"}], "energy_above_that_mixture_meV_per_atom": 116}, "structure": {"cell": {"a": 14.489, "b": 4.095, "c": 7.568, "beta": 115.11}, "sites": [["Pb", "4i", 0.1551, 0, 0.5782], ["Sn", "2a", 0, 0, 0], ["S", "4i", 0.2081, 0, 0.2648], ["Cl", "4i", 0.4766, 0, 0.2423]], "relaxed_in": "r²SCAN+rVV10", "before_relaxation": {"source": "a calculated one from the Alexandria database", "space_group": "C2/m", "cell": {"a": 14.84, "b": 4.144, "c": 7.826, "beta": 115.91}, "sites": [["Pb", "4i", 0.1577, 0, 0.5758], ["Sn", "2a", 0, 0, 0], ["S", "4i", 0.2069, 0, 0.2703], ["Cl", "4i", 0.4765, 0, 0.2365]]}}, "notes_on_the_results": {"notes": ["Through its 3 S, Pb shares edges with 2 Pb, and corners with 2 Pb (Pb–S–Pb 96°) and 3 Sn. Through its 2 S and 4 Cl, Sn shares edges with 2 Sn, and corners with 6 Pb.", "The strongest bonds, judged by their lengths, form layers, and the shortest contact between those is Pb–Cl at 3.45 Å.", "The formation energy is relative to fcc Pb, grey Sn, orthorhombic S₈ and Cl₂ molecules.", "No moments survive from a start with parallel spins.", "The band gap is indirect, from a point near k = (0, 0.05, 0.5) to a point near k = (0.02, 0, 0.28). At their nearest, the two edges' k-points lie 0.21 Å⁻¹ apart. The least direct gap lies at a point near k = (0.07, 0, 0.29). Here k is in the reciprocal axes of the conventional cell."]}, "run_times": {"relaxation_and_ground_state": ["The learned potential PET-MAD, first guess at the structure, which DFT may not use (7 atoms): 19 s on 4 vCPUs (AMD EPYC).", "r²SCAN+rVV10 single point, 2 runs (7 atoms): 7 s (36 k-points) and 11 s (48 k-points, spin-polarised) on 4 vCPUs (Intel Xeon).", "r²SCAN+rVV10 relaxation (7 atoms, 48 k-points, 8 steps): 18 s on 4 vCPUs (Intel Xeon).", "r²SCAN+rVV10 relaxation (7 atoms, 200 k-points, 4 steps): 9 s on 16 vCPUs (Intel Xeon).", "r²SCAN+rVV10 single point with band energies, 3 runs (7 atoms, 48 k-points): from 10 s (bands at 42 k-points) to 13 s (bands at 88 k-points) on 4 vCPUs (Intel Xeon), summing to 33 s.", "r²SCAN+rVV10+SOC single point with band energies, 2 runs (7 atoms, 36 k-points): 5 s (bands at 12 k-points) and 16 s (with a search for the band edges over many further k-points) on 16 vCPUs (Intel Xeon).", "Together these used 14 vCPU-minutes."]}}